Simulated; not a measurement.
{"formula": "Sr3Pd2Sn7", "space_group": "Cmmm", "property": "Bader charges", "method": {"name": "r²SCAN, with Bader's analysis of the density", "program": "our DFT code", "known_error": "In our tests on over 100 crystals, our DFT code's and VASP's mean charges of an element differed by 0.01 e in the median, and by about 0.3 e at most, in perchlorates, where our DFT code's match a calculation with all the electrons."}, "notes": ["Sites are numbered by element in the order of the structure's list, and are given only where an element's atoms differ by 0.05 e or more.", "A Bader charge is not an oxidation state: in a salt it's usually smaller, and in an alloy it also counts how the atoms share the space.", "Our own script averages the atoms' charges, and gives any maximum of the density on a bond between two like atoms of a non-metal or metalloid to those atoms.", "Electrons between the atoms, as in an electride, count as an atom's unless the density has a maximum there.", "The values leave out spin–orbit coupling."], "values": {"mean_charges_e": {"Sr": 1.37, "Pd": -0.95, "Sn": -0.32}, "charges_of_unlike_sites_e": {"Sr1": 1.29, "Sr2": 1.41, "Sn1": -0.37, "Sn2": -0.64, "Sn3": -0.13, "Sn4": -0.15}, "mean_basin_volumes_Å3": {"Sr": 20.1, "Pd": 24.8, "Sn": 30.7}}, "structure": {"cell": {"a": 4.689, "b": 28.96, "c": 4.785}, "sites": [["Sr", "2a", 0, 0, 0], ["Sr", "4j", 0, 0.3187, 0.5], ["Pd", "4i", 0, 0.1299, 0], ["Sn", "2c", 0.5, 0, 0.5], ["Sn", "4i", 0, 0.2208, 0], ["Sn", "4i", 0, 0.4151, 0], ["Sn", "4j", 0, 0.0855, 0.5]], "relaxed_in": "r²SCAN", "starting_structure": "a calculated one from the Alexandria database"}, "ground_state": {"method": "r²SCAN", "program": "our DFT code", "energy_above_hull_meV_per_atom": 34, "magnetic_order": "none"}, "run_times": {"this_property": ["Our DFT code, r²SCAN single point with Bader charges (12 atoms, 432 k-points): 19 s on 16 vCPUs (AMD EPYC)."]}}